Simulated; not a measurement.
{"formula": "C7H14NNaO9P2", "space_group": "P-1", "property": "band gap", "method": {"name": "HSE06, without phonons or spin–orbit coupling, but for the values that name the coupling", "program": "dft", "known_error": "In our tests on crystals other than halides to which it gave 4 to 6 eV, HSE06 missed 14 measured band gaps by 0.4 eV on average, nearly always too narrow, and 28 edges of absorption by as much, either way."}, "notes": ["Coordinates of k are in the reciprocal axes of the conventional cell."], "values": {"band_gap_eV": 4.54, "gap_type": "indirect, but nearly direct", "valence_top_at": "zone-boundary point k = (0, 0, 0.5)", "conduction_bottom_at": "zone-boundary point k = (0, 0.5, 0)", "least_direct_gap_eV": 4.57, "least_direct_gap_at": "zone-boundary point k = (0, 0.5, 0)", "band_gap_with_spin_orbit_eV": 4.54}, "structure": {"cell": {"a": 7.467, "b": 7.878, "c": 10.613, "alpha": 92.6, "beta": 95.07, "gamma": 96.03}, "sites": [["Na", "2i", 0.1807, 0.0967, 0.4706], ["C", "2i", 0.2724, 0.5598, 0.0253], ["C", "2i", 0.3257, 0.769, 0.3204], ["C", "2i", 0.3649, 0.7012, 0.8483], ["C", "2i", 0.405, 0.6568, 0.1055], ["C", "2i", 0.4194, 0.6358, 0.2449], ["C", "2i", 0.4777, 0.2238, 0.9486], ["C", "2i", 0.502, 0.7995, 0.9222], ["P", "2i", 0.0787, 0.7579, 0.273], ["P", "2i", 0.3775, 0.7305, 0.4899], ["O", "2i", -0.0044, 0.869, 0.3643], ["O", "2i", 0.003, 0.257, 0.3412], ["O", "2i", 0.0054, 0.572, 0.251], ["O", "2i", 0.0695, 0.8344, 0.1359], ["O", "2i", 0.0852, 0.1602, 0.1163], ["O", "2i", 0.2591, 0.5602, 0.5153], ["O", "2i", 0.3177, 0.8753, 0.5688], ["O", "2i", 0.391, 0.9408, 0.2969], ["O", "2i", 0.4237, 0.2915, 0.4902], ["N", "2i", 0.2556, 0.5841, 0.9011], ["H", "2i", 0.0064, 0.1831, 0.0428], ["H", "2i", 0.0034, 0.3812, 0.3449], ["H", "2i", 0.0386, 0.2034, 0.1953], ["H", "2i", 0.0791, 0.9636, 0.1355], ["H", "2i", 0.1104, 0.7906, 0.6277], ["H", "2i", 0.1499, 0.5094, 0.8404], ["H", "2i", 0.1788, 0.4615, 0.0591], ["H", "2i", 0.324, 0.4544, 0.5056], ["H", "2i", 0.3398, 0.7117, 0.7472], ["H", "2i", 0.3611, 0.5079, 0.2656], ["H", "2i", 0.3689, 0.15, 0.8886], ["H", "2i", 0.4083, 0.1096, 0.1222], ["H", "2i", 0.4377, 0.3493, 0.7188], ["H", "2i", 0.5031, 0.9841, 0.3497]], "relaxed_in": "r²SCAN+rVV10", "starting_structure": "a measured one from the Crystallography Open Database"}, "ground_state": {"method": "r²SCAN+rVV10", "program": "dft", "energy_above_hull_meV_per_atom": 149, "band_gap_eV": 3.45, "magnetic_order": "none"}, "notes_on_the_results": {"notes": ["Spin–orbit coupling doesn't change the gap in r²SCAN on this structure, and so is taken not to change HSE06's.", "The remaining notes are on the crystal's structure and ground state.", "Its volume ends 6% smaller than in the measured structure from which it began. The calculation leaves out thermal and zero-point expansion."]}, "run_times": {"this_property": ["HSE06 single point with band energies (68 atoms, 12 k-points, bands at 8 k-points): 39 s on 32 vCPUs (AMD EPYC).", "r²SCAN single point, 2 runs (68 atoms): 11 s (18 k-points) and 25 s (72 k-points) on 16 vCPUs (AMD EPYC).", "r²SCAN single point with band energies, 2 runs (68 atoms, 18 k-points): 21 s (bands at 45 k-points) and 40 s (bands at 81 k-points) on 16 vCPUs (AMD EPYC).", "r²SCAN+SOC single point with band energies (68 atoms, 18 k-points, with a search for the band edges over many further k-points): 35 s on 16 vCPUs (AMD EPYC).", "Together these used 56 vCPU-minutes.", "Of these, the runs added for a study of the band edges with spin–orbit coupling (methods run: r²SCAN, r²SCAN+SOC) used 35 vCPU-minutes.", "A calculation may also rest on runs that weren't added for it."]}}